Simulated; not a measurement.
{"formula": "CuBr", "space_group": "F-43m", "property": "the optical frequencies, with the atoms that move in each", "method": {"name": "lattice dynamics at Γ, starting from the crystal as relaxed in RPBE", "program": "our DFT code", "run_in": "RPBE", "as_run": ["Our DFT code calculated the vibrations at Γ by perturbation theory in RPBE, for the relaxed crystal."], "in_general": "The harmonic frequencies at the zone centre of the primitive cell are calculated in the ground state's own method and magnetic order, for a metal or an insulator. They leave out the longitudinal shift, anharmonicity and the rest of the zone, so they can't show that a crystal is stable. Against 15 or more crystals' measurements, r²SCAN's and HSE06's highest frequency was typically 2 or 3% off, more if soft. Our DFT code gives the force constants, or VASP the forces on displaced atoms, from which our own scripts take them. The scripts impose the crystal's symmetry and the acoustic sum rule, and find the modes."}, "notes": ["Our DFT code calculated the vibrations at Γ by perturbation theory in RPBE, for the relaxed crystal."], "values": {"lowest_optical_vibration_at_Γ_in_cm⁻¹": 95, "highest_vibration_at_Γ_without_the_longitudinal_shift_in_cm⁻¹": 95}, "structure": {"cell": {"a": 5.841}, "sites": [["Cu", "4a", 0, 0, 0], ["Br", "4c", 0.25, 0.25, 0.25]], "relaxed_in": "RPBE", "starting_structure": "a measured one from the Crystallography Open Database"}, "notes_on_the_results": {"notes": ["Optical vibrations at Γ in cm⁻¹: 95 (×3). Its kinetic energy is 56% Cu and 44% Br. In a polar crystal these are the transverse frequencies.", "Each element's frequency in cm⁻¹, if one of its atoms moved in every primitive cell, all in step, with the other atoms held, as a root mean square over sites and directions: Cu 71 and Br 63. The root mean square of all the frequencies at Γ, with the three acoustic ones as zero, is 67 cm⁻¹."]}, "run_times": {"this_calculation": ["Our DFT code, RPBE DFPT Γ-point phonons with their ground state (2 atoms, 9×9×9 k-mesh): 30 s on 4 vCPUs (Intel Xeon)."]}}